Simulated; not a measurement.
{"formula": "Mg8Ni2In", "space_group": "C2/m", "property": "relaxed structure and formation energy", "method": {"name": "r²SCAN", "program": "dft", "known_error": "On alloys and other crystals with few anions or none in our tests, it missed measured formation enthalpies by 0.05 eV per atom and volumes by 1.5% on average. Its competing phases and elements may have used any of our builds. Put on one zero, their energies agreed within 0.13 meV per atom in nine of ten, but about one magnetic run in fifty ended in another state."}, "notes": ["The hull is built from a list of measured and predicted phases of these elements, in the same method. Most of those were relaxed by a learned potential and then loosely by DFT, which in a few left the potential's cell as it was.", "In our tests the cohesive energies of 22 transition metals missed by 0.4 eV per atom on average, and a compound carries its elements' errors in proportion.", "The states at the Fermi level are averaged over about 0.1 eV.", "A label such as Mg1 counts that element's sites, in the structure's order.", "The formation energy is relative to hcp Mg, ferromagnetic fcc Ni and tetragonal In.", "Our list of phases has no other structure of this formula, so none was compared."], "values": {"formation_energy_eV_per_atom": -0.068, "energy_above_hull_meV_per_atom": 40, "cohesive_energy_eV_per_atom": 2.38, "band_gap_eV": 0.0, "states_at_fermi_level_per_eV_per_atom": 0.35, "unenhanced_sommerfeld_coefficient_mJ_per_K2_per_mol_of_atoms": 0.83, "density_g_per_cm3": 3.4, "volume_Å3_per_atom": 18.96, "magnetic_order": "none", "dimensions_of_bonding": 3, "is_polar": false, "nearest_neighbours_Å": {"Mg–Ni": 2.62, "Mg–In": 2.92}, "neighbours": {"Mg1": "3 Ni (2 at 2.63 and 1 at 3.16 Å), 8 Mg at 2.94 to 3.34 Å and 1 In at 3.05 Å", "Mg2": "3 Ni (1 at 2.64 and 2 at 2.97 Å), 8 Mg at 2.88 to 3.19 Å and 1 In at 2.92 Å [distorted cuboctahedron]", "Mg3": "3 Ni (1 at 2.70 and 2 at 2.81 Å), 8 Mg at 2.92 to 3.37 Å and 2 In at 3.31 Å", "Mg4": "1 Ni at 2.62 Å, 9 Mg at 2.96 to 3.37 Å and 2 In at 3.09 Å", "Ni": "10 Mg at 2.62 to 3.16 Å", "In": "12 Mg at 2.92 to 3.31 Å [cuboctahedron]"}, "shortest_distances_of_other_pairs_Å": {"Ni–Ni": 3.83}, "lowest_mixture_of_other_formulas": [{"formula": "Mg2Ni", "space_group": "P6_222", "share_of_atoms": 0.545, "formation_energy_eV_per_atom": -0.123, "structure_is_from": "the Materials Project"}, {"formula": "Mg3In", "space_group": "Pm-3m", "share_of_atoms": 0.364, "formation_energy_eV_per_atom": -0.111, "structure_is_from": "the Materials Project"}, {"formula": "Mg", "share_of_atoms": 0.091}], "energy_above_that_mixture_meV_per_atom": 40}, "structure": {"cell": {"a": 14.791, "b": 4.426, "c": 6.928, "beta": 113.1}, "sites": [["Mg", "4i", 0.1181, 0, 0.4723], ["Mg", "4i", 0.1826, 0, 0.9327], ["Mg", "4i", 0.3285, 0, 0.7463], ["Mg", "4i", 0.4604, 0, 0.2677], ["Ni", "4i", 0.2982, 0, 0.3355], ["In", "2a", 0, 0, 0]], "relaxed_in": "r²SCAN", "before_relaxation": {"source": "a calculated one from the Alexandria database", "space_group": "C2/m", "cell": {"a": 15.148, "b": 4.429, "c": 6.969, "beta": 113.32}, "sites": [["Mg", "4i", 0.1134, 0, 0.4734], ["Mg", "4i", 0.182, 0, 0.934], ["Mg", "4i", 0.3215, 0, 0.7318], ["Mg", "4i", 0.4639, 0, 0.2658], ["Ni", "4i", 0.3052, 0, 0.3299], ["In", "2a", 0, 0, 0]]}}, "notes_on_the_results": {"notes": ["DFT reaches this structure both by itself and after a learned potential has taken the relaxation's first steps. No distortion of lower symmetry was looked for, except any that an order of spins or orbitals brings, so the crystal may be unstable against one.", "No lower state came from starting with parallel or opposed spins."]}, "run_times": {"relaxation_and_ground_state": ["The learned potential PET-OMat, first guess at the structure, which DFT may not use (11 atoms): 13 s on 4 vCPUs (AMD EPYC).", "r²SCAN single point, 6 runs (11 atoms): from 12 s to 17 s (both of those: 200 k-points, light settings) on 4 vCPUs (AMD EPYC), summing to 92 s.", "r²SCAN single point, 9 runs: from 9 s (11 atoms, 160 k-points, spin-polarised, light settings) to 23 s (22 atoms, 96 k-points, spin-polarised, light settings) on 16 vCPUs (AMD EPYC), summing to 2.1 min.", "r²SCAN relaxation, 4 runs (11 atoms): from 8 s (72 k-points, 4 steps) to 17 s (432 k-points, 5 steps) on 16 vCPUs (AMD EPYC), summing to 58 s.", "r²SCAN single point with band energies (11 atoms, 225 k-points, bands at 282 k-points): 18 s on 16 vCPUs (AMD EPYC).", "Together these used 61 vCPU-minutes."]}}